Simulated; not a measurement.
{"formula": "Cs2MnF4", "space_group": "I4/mmm", "property": "lattice thermal conductivity", "of": {"temperature_K": 600}, "method": {"name": "the phonons' Boltzmann equation with three-phonon, four-phonon and isotope scattering but none by spins, and wave-like tunnelling between branches, on forces from r²SCAN+U", "program": "The DFT code, phono3py 4.13 and FourPhonon 1.3, with our own scripts for the force constants", "known_error": "In our tests near 300 K, some in PBEsol, crystals that were too anharmonic for this method or had imaginary modes came out at 0.3 to 4 times the measured value."}, "notes": ["The crystal is taken as perfectly ordered, and any mixing of its elements on one kind of site, as in a solid solution, would usually lower the conductivity, and greatly if their masses differ widely.", "An element's sites are numbered in the order in which the structure lists them.", "Wavevectors q are in the reciprocal axes of the conventional cell.", "The remaining notes are on the crystal's structure and ground state.", "In our tests on five chlorides and bromides, the gap in r²SCAN with a U was up to 1.5 eV too narrow. We have tested no fluoride, whose gap may be several eV too narrow.", "r²SCAN+U can choose the wrong magnetic order, or give one to a crystal that really has none."], "caution": "Some of these results are doubtful; see the notes after them.", "values": {"conductivity_W_per_m_K": null}, "structure": {"cell": {"a": 4.341, "c": 14.683}, "sites": [["Cs", "4e", 0, 0, 0.3517], ["Mn", "2a", 0, 0, 0], ["F", "4c", 0, 0.5, 0], ["F", "4e", 0, 0, 0.1428]], "relaxed_in": "r²SCAN+U (U = 1.7 eV on Mn)", "starting_structure": "a calculated one from the Materials Project"}, "ground_state": {"method": "r²SCAN+U", "program": "dft", "energy_above_hull_meV_per_atom": 0, "magnetic_order": "antiferromagnetic"}, "notes_on_the_results": {"notes": ["The conductivity isn't settled, since in displacements as large as thermal motion's at 600 K the cubic forces are 41.1% of the harmonic ones, and we trust force constants of the lattice at rest only up to 30%. The fitted force constants give no imaginary phonon.", "Its phonons' widths are on average 13.8% of their frequencies, where we trust this perturbation theory only up to 8%. The solution itself came to 0.93 W/(m K), as a mean over directions. That and the figures below may be far off, and count as no values. In our tests, crystals that were too anharmonic mostly came out at 0.4 to 0.9 times their measured conductivities, but CuI at 4 times. The force constants were fitted to the forces in 50 randomly displaced supercells, with Born charges found by perturbation theory with PBEsol+U, on the crystal as relaxed in that, with a U of 3.9 eV on Mn.", "By direction, the solution came to 1.05 W/(m K) in the plane of a and b, and 0.67 along c.", "The forces are those of the antiferromagnetic state that was calculated, at 0 K. Its spins then have less symmetry than the crystal, so the fit averages the force constants over their domains, and misses the harmonic forces by 0.7%. Heat that the spins carry is left out, and so is their scattering of phonons. That scattering would lower the lattice's part, above all where the spins are disordered. In our test at 300 K, MnF₂, MnO and MnTe, and NiO and Fe₂O₃ with a U, came out at 0.7 to 1.4 times their measured conductivities, but Cr₂O₃ at 3.4 times.", "The heat capacity is 2.06 MJ/(m³ K). In displacements as large as classical thermal motion's, the cubic forces are 41% of the harmonic ones. The strongest bonds set that figure, which says little of a loosely held atom. Over all the modes, most of which carry little heat, the phonons' widths are on average 13.8% of their frequencies. Four-phonon collisions make 19% of the scattering of those that carry the heat.", "Half of the heat is carried by phonons below 34 cm⁻¹, and nine tenths below 211, in a spectrum that reaches 425. Half is carried by free paths of over 7.0 nm, in modes that hold 1.0% of the heat capacity. Half is carried by phonons that are faster than 1.8 km/s, and half by those that live longer than 3.3 ps. These medians follow whichever modes still carry the heat, so more scattering can raise them.", "By frequency, in steps of 50 cm⁻¹ from zero, the shares of the heat are 67, 13, 5, 4, 5 and 4%, with 3% above 300. By branch, counted from the lowest at each wavevector, the first 6 carry 31, 22, 20, 1, 3 and 2%, and the other 15 together 20%.", "These are the 8 modes with the largest shares of the heat on this mesh of 1,690 wavevectors, each with its number of equivalent wavevectors, its frequency, speed and lifetime, and their joint share: branch 3 at q = (1/13, 0, 1/5), ×8, 25 cm⁻¹, 3.3 km/s, 12 ps, 4.5%; branch 3 at q = (1/13, 0, 0), ×4, 22 cm⁻¹, 3.6 km/s, 13 ps, 3.7%; branch 1 at q = (1/13, 0, 0), ×4, 9 cm⁻¹, 1.6 km/s, 67 ps, 3.5%; branch 2 at q = (1/13, 0, 1/5), ×8, 15 cm⁻¹, 2.1 km/s, 16 ps, 2.3%; branch 2 at q = (0, 0, 1/5), ×2, 6 cm⁻¹, 1.4 km/s, 130 ps, 1.8%; branch 1 at q = (0, 0, 1/5), ×2, 6 cm⁻¹, 1.4 km/s, 130 ps, 1.8%; branch 2 at q = (1/13, 0, 0), ×4, 13 cm⁻¹, 2.2 km/s, 17 ps, 1.8%; branch 3 at q = (0, 0, 1/5), ×2, 16 cm⁻¹, 3.5 km/s, 17 ps, 1.5%. The modes nearest Γ also stand for the longer waves that the mesh misses, so their shares, and those of the lowest frequencies, depend on the mesh. The four-phonon rates are sampled at random, so the lifetime and share of a mode that is scattered mostly that way can be far off.", "It would be 20% higher without four-phonon scattering, the same with one isotope of each element, and 1% lower by relaxation times, which treat every collision as resisting the flow. Tunnelling between modes gives 26% of it, or 0.24 W/(m K), which is left out of the shares of the heat above. Our own correction for the longest sound waves, which phono3py's mesh samples poorly, gives 8% of the conductivity. In grains of 100 nm, whose walls scatter every phonon, it is 0.82 W/(m K), or 88% as much. That includes 0.24 W/(m K) of tunnelling, which was calculated again with the walls' scattering added to the modes' widths. Of the heat in those grains, tunnelling aside, half is carried below 41 cm⁻¹ and nine tenths below 225, and the lowest three branches carry 69%. With tunnelling, the conductivity within such a grain is 0.95 W/(m K) along a, 0.95 along b and 0.57 along c. Tunnelling isn't calculated again for the mean values without four-phonon scattering and with one isotope of each element, but is held at 0.24 W/(m K).", "By the fitted force constants, the lowest optical mode at Γ is 60 cm⁻¹, moving the atoms mostly perpendicular to c, with 97% of its kinetic energy on Cs; and the lowest mode of the waves that double the cell, at the zone-boundary point q = (0, 0, 1), is 23 cm⁻¹, moving the atoms mostly perpendicular to c, with 64% of its kinetic energy on Cs, 20% on F (11% on F1) and 16% on Mn. Under 40 cm⁻¹ the fit can be off by tens of cm⁻¹, and can hide a weak instability. A mode can be low because its atoms are heavy, so these shares needn't show which atom is held most loosely.", "At 600 K its phonons are strongly damped. Heat then also shifts their frequencies, which is left out, and can change the value by a third or more.", "A separate calculation of its harmonic spectrum, by frozen waves, found no imaginary mode at its own wavevectors."]}, "run_times": {"this_property": ["Drawing of randomly displaced supercells: 1 s on 4 vCPUs (Intel Xeon).", "r²SCAN+U single point, 52 runs (spin-polarised): from 9 s (70 atoms, 2 k-points) to 1.7 min (70 atoms, 9 k-points) on 16 vCPUs, summing to 21 min.", "r²SCAN+U single point, 2 runs (42 atoms, 2 k-points, spin-polarised): 21 to 23 s each on 4 vCPUs (Intel Xeon).", "PBEsol+U single point, 2 runs (14 atoms, spin-polarised): 9 s (36 k-points) and 18 s (144 k-points) on 4 vCPUs (Intel Xeon).", "PBEsol+U relaxation (14 atoms, 36 k-points, spin-polarised, 5 steps): 19 s on 4 vCPUs (Intel Xeon).", "PBEsol+U single point with band energies, 2 runs (14 atoms, 144 k-points, spin-polarised): 11 s (bands at 64 k-points) and 17 s (bands at 33 k-points) on 16 vCPUs (Intel Xeon).", "PBEsol+U DFPT permittivity and Born charges with their ground state (14 atoms, 36 k-points, further k-points of its own for the field's response, spin-polarised): 25 s on 16 vCPUs (Intel Xeon).", "phono3py and FourPhonon, phonon Boltzmann transport with three-phonon scattering and randomly sampled four-phonon processes, after a fit of force constants to given forces (7 atoms, 1,690 three-phonon q-points): 3.9 min on 16 vCPUs (Intel Xeon).", "Together these used 7.0 vCPU-hours."]}}